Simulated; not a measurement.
{"formula": "KBa2NpO5", "space_group": "Immm", "property": "altermagnetism and spin splitting", "method": {"name": "r²SCAN+U (U = 1 eV on Np)", "program": "dft", "known_error": "Its classing of a given order agreed with a second analysis for all 137 antiferromagnets in our tests, so it is as sure as the calculated order and structure."}, "notes": ["These values belong to the calculated collinear order, which may well not be the real one, and another order would have others.", "The values leave out spin–orbit coupling.", "The remaining notes are on the crystal's structure and ground state.", "The moments on neptunium are the spins alone, without the orbital moment, which opposes the spin and is usually as large or larger. The real moments on neptunium, and their order, may be quite different, or they may vanish.", "With spin–orbit coupling a gap in r²SCAN+U is usually too narrow, so it needn't be nearer the real one than the gap without.", "r²SCAN+U can choose the wrong magnetic order, or give one to a crystal that really has none."], "structure": {"cell": {"a": 4.407, "b": 6.486, "c": 12.348}, "sites": [["K", "2a", 0, 0, 0], ["Ba", "4j", 0.5, 0, 0.2771], ["Np", "2c", 0.5, 0.5, 0], ["O", "2d", 0.5, 0, 0.5], ["O", "8l", 0, 0.2177, 0.3709]], "relaxed_in": "r²SCAN+U (U = 1 eV on Np)", "starting_structure": "a calculated one from the Alexandria database"}, "values": {"is_altermagnet": false, "largest_spin_moment_within_a_sphere_μB": 1.84}, "ground_state": {"method": "r²SCAN+U", "program": "dft", "energy_above_hull_meV_per_atom": 43, "magnetic_order": "antiferromagnetic"}, "notes_on_the_results": {"notes": ["In the calculated order, spins are opposed in all of the Np–Np pairs at 4.41 Å. The real crystal's pattern can be another.", "It isn't an altermagnet, since a translation takes one spin's atoms to the other's, which makes the two spins' bands the same at every k-point. None of the orders that were searched is one."]}}